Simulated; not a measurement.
{"formula": "Y5CuS4", "space_group": "C2/m", "property": "electric field gradients and quadrupole couplings", "method": {"name": "r²SCAN", "program": "dft", "known_error": "In our tests on 74 crystals, 83 quadrupole couplings of various elements lay typically 10% from the measured ones, and within 25% four times in five, though small ones can be far off."}, "notes": ["The gradients are for atoms at rest. Vzz is the tensor's principal value of largest size. A coupling is the size of eQVzz/h, for the isotope's tabulated quadrupole moment Q (Stone, IAEA, INDC(NDS)-0833, 2021). A site's number counts its element's sites in the structure's order."], "caution": "Some of these results are doubtful; see the notes after them.", "values": {"sites": {"Y1": {"Vzz_1e21_V_per_m2": 0.57, "asymmetry": 0.99}, "Y2": {"Vzz_1e21_V_per_m2": -4.3, "asymmetry": 0.2}, "Y3": {"Vzz_1e21_V_per_m2": 4.8, "asymmetry": 0.23}, "Cu": {"Vzz_1e21_V_per_m2": -2.05, "asymmetry": 0.77, "Vzz_axis": "at 81° to its shortest bond (to Y)", "isotope": "63Cu", "quadrupole_coupling_size_MHz": 10.9, "highest_NQR_line_MHz": 5.96}, "S1": {"Vzz_1e21_V_per_m2": -0.53, "asymmetry": 0.19, "isotope": "33S", "quadrupole_coupling_size_MHz": 0.889, "highest_NQR_line_MHz": 0.447}, "S2": {"Vzz_1e21_V_per_m2": 0.62, "asymmetry": 0.46, "isotope": "33S", "quadrupole_coupling_size_MHz": 1.03, "highest_NQR_line_MHz": 0.535}}}, "structure": {"cell": {"a": 13.198, "b": 3.886, "c": 9.735, "beta": 119.97}, "sites": [["Y", "2a", 0, 0, 0], ["Y", "4i", 0.1957, 0, 0.7947], ["Y", "4i", 0.4001, 0, 0.5996], ["Cu", "2c", 0, 0, 0.5], ["S", "4i", 0.1979, 0, 0.2965], ["S", "4i", 0.3971, 0, 0.092]], "relaxed_in": "r²SCAN", "starting_structure": "a calculated one from the Alexandria database"}, "ground_state": {"method": "r²SCAN", "program": "dft", "energy_above_hull_meV_per_atom": 18, "magnetic_order": "none"}, "notes_on_the_results": {"notes": ["By Löwdin's projections, Cu's d orbitals hold 9.66 electrons, and dxy + dx²−y² − (dxz + dyz)/2 − dz² is 0.00, with z along the axis of Vzz. These counts move charge from anions to cations, so they compare only between sites with like neighbours, and to about 0.03 electron. A positive imbalance makes Vzz more positive, but uneven p orbitals, which aren't counted, often outweigh it.", "At Y1, Y2, Y3, S1 and S2, a coarser mesh of k-points may change the gradient by up to a quarter, or by 0.04 × 10²¹ V/m² where it is small.", "Where the asymmetry is near 1, Vzz's sign and axis say little."]}, "run_times": {"this_property": ["r²SCAN single point with electric field gradients, 2 runs (10 atoms): 18 s (864 k-points) and 30 s (2,100 k-points) on 16 vCPUs (AMD EPYC).", "r²SCAN single point (10 atoms, 432 k-points): 15 s on 16 vCPUs (AMD EPYC).", "Together these used 17 vCPU-minutes."]}}